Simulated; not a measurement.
{"formula": "C28H20Cl6FeN4", "space_group": "P-1", "property": "electric field gradients and quadrupole couplings", "method": {"name": "r²SCAN+rVV10", "program": "dft", "known_error": "In our tests on 74 crystals, 83 quadrupole couplings of various elements lay typically 10% from the measured ones, and within 25% four times in five, though small ones can be far off."}, "notes": ["The gradients are for atoms at rest. Vzz is the tensor's principal value of largest size. A coupling is the size of eQVzz/h, for the isotope's tabulated quadrupole moment Q (Stone, IAEA, INDC(NDS)-0833, 2021). A site's number counts its element's sites in the structure's order.", "Our tests had no ²H, and no ¹⁴N in a molecule. Where water or a CH₃, NH₃ or NH₄ group turns, a measured coupling is an average, and can be far smaller."], "caution": "The crystal's structure or ground state is in some doubt; see the notes after the results.", "structure": {"cell": {"a": 6.2, "b": 8.179, "c": 13.133, "alpha": 83.07, "beta": 85.06, "gamma": 89.95}, "sites": [["N", "2i", 0.0706, 0.6213, 0.8436], ["N", "2i", 0.1464, 0.4919, 0.6997], ["H", "2i", 0.0258, 0.9315, 0.2125], ["H", "2i", 0.1776, 0.7009, 0.4423], ["H", "2i", 0.2052, 0.3738, 0.5718], ["H", "2i", 0.2492, 0.2464, 0.8775], ["H", "2i", 0.3242, 0.7461, 0.719], ["H", "2i", 0.3446, 0.8257, 0.9184], ["H", "2i", 0.3988, 0.3341, 0.0136], ["H", "2i", 0.3951, 0.9761, 0.0881], ["H", "2i", 0.4641, 0.611, 0.3129], ["H", "2i", 0.4535, 0.5273, 0.8489], ["Fe", "1a", 0, 0, 0], ["C", "2i", 0.0055, 0.4616, 0.229], ["C", "2i", 0.0199, 0.7525, 0.9956], ["C", "2i", 0.0596, 0.8826, 0.1401], ["C", "2i", 0.0683, 0.3353, 0.082], ["C", "2i", 0.0799, 0.4094, 0.6279], ["C", "2i", 0.0867, 0.2104, 0.9084], ["C", "2i", 0.1372, 0.6328, 0.3807], ["C", "2i", 0.2294, 0.4986, 0.2309], ["C", "2i", 0.231, 0.8263, 0.9853], ["C", "2i", 0.2557, 0.9054, 0.0743], ["C", "2i", 0.293, 0.3711, 0.0764], ["C", "2i", 0.2931, 0.5852, 0.3098], ["C", "2i", 0.3549, 0.8491, 0.6588], ["C", "2i", 0.3738, 0.4494, 0.1514], ["Cl", "2i", 0.1024, 0.9092, 0.613], ["Cl", "2i", 0.4674, 0.2165, 0.4407], ["Cl", "2i", 0.475, 0.0128, 0.7122]], "relaxed_in": "r²SCAN+rVV10", "starting_structure": "a measured one from the Crystallography Open Database"}, "values": {"sites": {"N1": {"Vzz_1e21_V_per_m2": -8.61, "asymmetry": 0.1, "isotope": "14N", "quadrupole_coupling_size_MHz": 4.25, "highest_NQR_line_MHz": 3.29}, "N2": {"Vzz_1e21_V_per_m2": -9.06, "asymmetry": 0.23, "isotope": "14N", "quadrupole_coupling_size_MHz": 4.48, "highest_NQR_line_MHz": 3.62}, "H1": {"Vzz_1e21_V_per_m2": 2.94, "asymmetry": 0.06, "isotope": "2H", "quadrupole_coupling_size_MHz": 0.203, "highest_NQR_line_MHz": 0.155}, "H2": {"Vzz_1e21_V_per_m2": 2.87, "asymmetry": 0.06, "isotope": "2H", "quadrupole_coupling_size_MHz": 0.198, "highest_NQR_line_MHz": 0.152}, "H3": {"Vzz_1e21_V_per_m2": 2.82, "asymmetry": 0.07, "isotope": "2H", "quadrupole_coupling_size_MHz": 0.195, "highest_NQR_line_MHz": 0.149}, "H4": {"Vzz_1e21_V_per_m2": 2.98, "asymmetry": 0.06, "isotope": "2H", "quadrupole_coupling_size_MHz": 0.206, "highest_NQR_line_MHz": 0.158}, "H5": {"Vzz_1e21_V_per_m2": 2.48, "asymmetry": 0.03, "isotope": "2H", "quadrupole_coupling_size_MHz": 0.171, "highest_NQR_line_MHz": 0.13}, "H6": {"Vzz_1e21_V_per_m2": 2.98, "asymmetry": 0.05, "isotope": "2H", "quadrupole_coupling_size_MHz": 0.206, "highest_NQR_line_MHz": 0.157}, "H7": {"Vzz_1e21_V_per_m2": 2.89, "asymmetry": 0.06, "isotope": "2H", "quadrupole_coupling_size_MHz": 0.2, "highest_NQR_line_MHz": 0.153}, "H8": {"Vzz_1e21_V_per_m2": 2.98, "asymmetry": 0.05, "isotope": "2H", "quadrupole_coupling_size_MHz": 0.206, "highest_NQR_line_MHz": 0.157}, "H9": {"Vzz_1e21_V_per_m2": 2.77, "asymmetry": 0.05, "isotope": "2H", "quadrupole_coupling_size_MHz": 0.191, "highest_NQR_line_MHz": 0.146}, "H10": {"Vzz_1e21_V_per_m2": 2.69, "asymmetry": 0.04, "isotope": "2H", "quadrupole_coupling_size_MHz": 0.186, "highest_NQR_line_MHz": 0.141}, "Fe": {"Vzz_1e21_V_per_m2": 10.8, "asymmetry": 0.28}, "C1": {"Vzz_1e21_V_per_m2": 2.33, "asymmetry": 0.38}, "C2": {"Vzz_1e21_V_per_m2": 1.68, "asymmetry": 0.03}, "C3": {"Vzz_1e21_V_per_m2": 2.06, "asymmetry": 0.37}, "C4": {"Vzz_1e21_V_per_m2": 3.14, "asymmetry": 0.34}, "C5": {"Vzz_1e21_V_per_m2": 3.35, "asymmetry": 0.37}, "C6": {"Vzz_1e21_V_per_m2": 1.74, "asymmetry": 0.35}, "C7": {"Vzz_1e21_V_per_m2": 2.83, "asymmetry": 0.16}, "C8": {"Vzz_1e21_V_per_m2": 2.66, "asymmetry": 0.09}, "C9": {"Vzz_1e21_V_per_m2": 1.98, "asymmetry": 0.32}, "C10": {"Vzz_1e21_V_per_m2": 2.01, "asymmetry": 0.22}, "C11": {"Vzz_1e21_V_per_m2": 2.72, "asymmetry": 0.27}, "C12": {"Vzz_1e21_V_per_m2": 3.8, "asymmetry": 0.18}, "C13": {"Vzz_1e21_V_per_m2": -4.49, "asymmetry": 0.03}, "C14": {"Vzz_1e21_V_per_m2": 3.81, "asymmetry": 0.18}, "Cl1": {"Vzz_1e21_V_per_m2": 38.1, "asymmetry": 0.04, "Vzz_axis": "towards a neighbouring C", "isotope": "35Cl", "quadrupole_coupling_size_MHz": 75.3, "highest_NQR_line_MHz": 37.6}, "Cl2": {"Vzz_1e21_V_per_m2": 38.4, "asymmetry": 0.04, "Vzz_axis": "towards a neighbouring C", "isotope": "35Cl", "quadrupole_coupling_size_MHz": 75.8, "highest_NQR_line_MHz": 37.9}, "Cl3": {"Vzz_1e21_V_per_m2": 37.8, "asymmetry": 0.02, "Vzz_axis": "towards a neighbouring C", "isotope": "35Cl", "quadrupole_coupling_size_MHz": 74.6, "highest_NQR_line_MHz": 37.3}}}, "ground_state": {"method": "r²SCAN+rVV10", "program": "dft", "energy_above_hull_meV_per_atom": 345, "magnetic_order": "none"}, "notes_on_the_results": {"notes": ["By Löwdin's projections, Cl1's p orbital along the axis of Vzz holds 1.24 electrons, and the two across it 1.94 each on average; Cl2's p orbital along the axis of Vzz holds 1.24 electrons, and the two across it 1.94 each on average; Cl3's p orbital along the axis of Vzz holds 1.24 electrons, and the two across it 1.94 each on average. These counts move charge from anions to cations, so they compare only between sites with like neighbours, and to about 0.03 electron. In our tests such counts followed large changes of a gradient, but not always those of about 10%.", "The remaining notes are on the crystal's structure and ground state.", "In our tests on crystals of molecules, so narrow a gap in r²SCAN+rVV10 was typically 40 to 50% narrower than HSE06's."]}, "run_times": {"this_property": ["r²SCAN+rVV10 single point with electric field gradients (59 atoms, 60 k-points): 48 s on 16 vCPUs (Intel Xeon).", "r²SCAN+rVV10 single point (59 atoms, 60 k-points): 64 s on 16 vCPUs (Intel Xeon).", "Together these used 30 vCPU-minutes."]}}